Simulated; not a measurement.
{"formula": "Nb2CoRh5", "space_group": "Amm2", "property": "altermagnetism and spin splitting", "method": {"name": "r²SCAN", "program": "dft", "known_error": "Its classing of a given order agreed with a second analysis for all 137 antiferromagnets in our tests, so it is as sure as the calculated order and structure."}, "notes": ["The remaining notes are on the crystal's structure and ground state.", "r²SCAN puts the magnetic metals Cr, Fe and Co too low in energy beside many of their compounds, so one that has been made can seem unstable, most of all where that element is among its competing phases.", "r²SCAN can give a metal moments that are too large, or that the real one lacks, and can choose the wrong order."], "values": {"is_altermagnet": false, "largest_spin_moment_within_a_sphere_μB": 1.75}, "structure": {"cell": {"a": 4.383, "b": 5.485, "c": 9.442}, "sites": [["Nb", "2a", 0, 0, 0], ["Nb", "2b", 0.5, 0, 0.3327], ["Co", "2a", 0, 0, 0.5007], ["Rh", "2b", 0.5, 0, 0.8279], ["Rh", "4d", 0, 0.245, 0.7492], ["Rh", "4e", 0.5, 0.2431, 0.5793]], "relaxed_in": "r²SCAN", "starting_structure": "a calculated one from the Open Quantum Materials Database"}, "ground_state": {"method": "r²SCAN", "program": "dft", "energy_above_hull_meV_per_atom": 11, "magnetic_order": "antiferromagnetic"}, "notes_on_the_results": {"notes": ["In the calculated order, spins are parallel out to 4.38 Å, and opposed in all of the Co–Co pairs at 5.46 Å and in none at 5.48 Å. The real crystal's pattern can be another.", "It isn't an altermagnet, since a translation takes one spin's atoms to the other's, which makes the two spins' bands the same at every k-point. None of the orders that were searched is one."]}}